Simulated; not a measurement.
{"formula": "Ba2SmReO6", "space_group": "Fm-3m", "property": "band gap", "method": {"name": "HSE06, without phonons or spin–orbit coupling", "program": "our DFT code", "known_error": "In our one test on a magnet of a 4d or 5d metal HSE06's gap was about 2 eV wider than the measured one, and in 44 magnetic insulators of 3d metals it missed by 0.7 eV on average."}, "notes": ["Whether the gap is direct is judged in the zone of the magnetic cell, which is twice as large as the crystal's primitive cell and folds its bands.", "Real 4f levels can lie within the gap, and absorb light below it.", "HSE06 with spin–orbit coupling isn't set up here for magnets.", "Spin–orbit coupling, which is left out, may change this gap.", "An atomic sphere holds only a third to three quarters of a 4d or 5d ion's spin.", "The remaining notes are on the crystal's structure and ground state.", "Sm is calculated as trivalent, with its 4f electrons held in the core, so their moment and levels are left out. Its PAW file is pslibrary's, regenerated with an added f projector that was set by agreement with VASP.", "Without a U, r²SCAN can turn an insulating oxide or halide with moments into a metal.", "The ground state's values with spin–orbit coupling are our DFT code's without it, plus the changes that VASP finds in r²SCAN, since our DFT code can't add it with our PAW files that hold 4f electrons in the core.", "The magnetic orders were compared without spin–orbit coupling, which is strong on Re, and can change which is lowest.", "r²SCAN can give a metal moments that are too large, or that the real one lacks, and can choose the wrong order."], "caution": "Some of these results are doubtful; see the notes after them.", "structure": {"cell": {"a": 8.483}, "sites": [["Ba", "8c", 0.25, 0.25, 0.25], ["Sm", "4a", 0, 0, 0], ["Re", "4b", 0.5, 0.5, 0.5], ["O", "24e", 0.269, 0, 0]], "relaxed_in": "r²SCAN", "starting_structure": "a calculated one from the Materials Project"}, "values": {"band_gap_eV": 0.72, "gap_type": "indirect", "least_direct_gap_eV": 1.26, "band_gap_with_spin_orbit_eV": null, "sizes_of_the_largest_moments_within_atomic_spheres_μB": {"Re": 0.91}}, "ground_state": {"method": "r²SCAN", "program": "our DFT code", "energy_above_hull_meV_per_atom": 0, "band_gap_eV": 0.0, "band_gap_with_spin_orbit_eV": 0.0, "magnetic_order_without_4f_moments": "antiferromagnetic"}, "notes_on_the_results": {"notes": ["HSE06's state is the lower of two that were found with the d or f orbitals filled differently, by 21 meV per atom.", "HSE06 can hold up moments and open a false gap in a compound of a 4d or 5d metal that is really a metal, as many ruthenates and molybdates are.", "The structure was relaxed as a metal's, since r²SCAN leaves it no gap.", "The remaining notes are on the crystal's structure and ground state.", "The Re ions lie on a symmetry axis and, by a rough count from the net moment, may have their d level partly filled. Uniform strains that split it led to no clearly lower state, but no run started from a Jahn–Teller distortion that alternates from ion to ion. So r²SCAN could have missed a gap that needs such a distortion, or an order of the orbitals or charges."]}, "run_times": {"this_property": ["Our DFT code, HSE06 single point with band energies, 4 runs (20 atoms, 49 k-points, spin-polarised): from 8.7 min (bands at 6 k-points) to 22 min (bands at 19 k-points) on 16 vCPUs (AMD EPYC), summing to 61 min.", "Our DFT code, PBEsol+U single point, 4 runs (20 atoms, 16 k-points, spin-polarised): 8 to 13 s each on 4 vCPUs (AMD EPYC), summing to 43 s.", "Our DFT code, PBEsol+U search for the lowest filling of the orbitals (20 atoms, 16 k-points, spin-polarised, light settings): 2.0 min on 4 vCPUs (AMD EPYC).", "Together these used 16 vCPU-hours."]}}